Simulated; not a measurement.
{"formula": "In2SnO5", "space_group": "Cmcm", "property": "point defect", "of": {"defect": "Sb on Sn's site"}, "method": {"name": "HSE06 supercell at one k-point, with the atoms held where r²SCAN left them after a search in PBEsol, and corrected for its size", "program": "VASP 6.6.1, with our DFT code for the band gap and the permittivities, and pydefect 0.10.1 for the correction"}, "notes": ["Charges from +1 to −1 were calculated, in a supercell of 80 atoms whose images lie 10.5 Å apart. There, at one mean-value k-point, away from Γ, VASP relaxed eleven defect structures with PBEsol, and then, with r²SCAN, the best at each charge that the defect held. A relaxation stops, often at its first step in the second functional, once it is predicted to gain under 4 meV more in the first or 8 meV in the second, and that gain is counted. One that runs out of steps may have up to 50 meV left. The size correction (after Kumagai and Oba) uses a static permittivity of 8.4 to 12.8 by axis.", "Only the nearest neighbours are listed, so longer bonds may be left out.", "The remaining notes are on the crystal's structure and ground state.", "The gap of an oxide of Zn, Cd, In or tetravalent Sn in r²SCAN is often half the real one."], "caution": "Some of these results are doubtful; see the notes after them.", "structure": {"cell": {"a": 4.019, "b": 10.726, "c": 10.5}, "sites": [["Sn", "4c", 0, 0.182, 0.25], ["In", "8f", 0, 0.1379, 0.5668], ["O", "4c", 0, 0.7451, 0.25], ["O", "8f", 0, 0.0503, 0.1158], ["O", "8f", 0, 0.2995, 0.0866]], "relaxed_in": "r²SCAN", "starting_structure": "a guess, made by putting other elements into a known structure and scaling its cell"}, "values": {"host_band_gap_eV": 2.92, "stable_charges": [1, 0], "transition_levels": [{"charges": "+1/0", "above_valence_band_eV": 2.89, "below_conduction_band_eV": 0.03, "kind": "shallow donor"}]}, "ground_state": {"method": "r²SCAN", "program": "our DFT code", "energy_above_hull_meV_per_atom": 58, "magnetic_order": "none"}, "notes_on_the_results": {"notes": ["VASP then ran HSE06 on two of the defect's structures and on the perfect cell, with the atoms held. Those are the states that were stable in r²SCAN or might become so, and the hybrid hasn't tested any other charge. The valence-band top is the perfect cell's highest level, moved by r²SCAN's step from its k-point to the true top, and the gap of 2.9 eV is HSE06's by our DFT code. These values leave out spin–orbit coupling, which hardly changes the ground state's gap.", "As the Fermi level rises through the gap, the defect's charge goes from +1 to 0. (+1/0) is shallow: no deeper state of its electron was found, and a hydrogen-like model with a calculated band mass of 0.24 free-electron masses binds it by roughly 0.031 eV. No negative state was found to be stable in the gap.", "Counting from the valence-band top, the study from r²SCAN's energies, in the same gap, has (+1/0) shallow, about 0.031 eV from the conduction-band bottom by a hydrogen-like model.", "At a charge of +1, it has 6 O at 1.94 to 2.05 Å, where Sn had 6 O at 1.99 to 2.13 Å.", "In HSE06 some of the charge is in a band at a charge of 0, so that state is left out.", "At a charge of −1 the extra electrons spread widely from each of the search's usual starting structures that settled in PBEsol, whose conduction band lies too low. So four distorted starting structures were relaxed again at a k-point where that band lies 1.27 eV higher. The lowest structure that kept those electrons localised was relaxed in r²SCAN at the usual k-point, and kept them there too.", "These further numbers aren't settled. A state at a charge of 0 isn't counted, since some of the charge is in a band. If it is counted, then by HSE06's own states, at +1 and 0, (+1/0) lies 0.49 eV inside the conduction band. The energy of so spread an electron depends on the cell. At its one k-point, the perfect crystal's lowest empty level lies 0.85 eV above the conduction-band bottom, and the electron gains up to 0.12 eV by exchange with itself.", "A shallow level's depth isn't the hybrid's own, since the model takes its mass and permittivity from the study in r²SCAN. HSE06 often makes so wide a gap too narrow, by a few tenths of an eV or, in the widest, by over 2 eV, so levels may lie further from one edge or both than is given, and one just inside the true gap may be missed."], "on_the_method": {"known_error": "Twenty donors' levels were 0.13 eV from measured ones on average, but the eight deeper than 0.1 eV were 0.3 off and the worst 1.2."}}, "run_times": {"this_property": ["Our DFT code, r²SCAN single point (16 atoms, 48 k-points): 8 s on 4 vCPUs (AMD EPYC).", "Our DFT code, HSE06 single point with band energies (16 atoms, 81 k-points, bands at 3 k-points): 2.0 min on 16 vCPUs (AMD EPYC).", "Our DFT code, r²SCAN single point with band energies (16 atoms, 96 k-points, bands at 4 k-points): 9 s on 4 vCPUs (AMD EPYC).", "Our DFT code, r²SCAN DFPT Γ-point phonons, permittivity and Born charges with their ground state (16 atoms, 80 k-points, further k-points of its own for the field's response): 72 s on 16 vCPUs (AMD EPYC).", "pydefect, finite-size charge corrections, 15 runs: 2 to 3 s each on 4 vCPUs (AMD EPYC), summing to 36 s.", "Its runs, timed or not, include those on the perfect crystal, and the semilocal search for the defect's structures."]}}